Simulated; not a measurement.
{"formula": "Rb3NbS4", "space_group": "Pnma", "property": "electronic permittivity and Born charges", "method": {"name": "HSE06 perturbation theory, with the ions held, on the structure from r²SCAN+rVV10", "program": "dft", "known_error": "In our tests of HSE06 on 19 crystals without moments, the electronic permittivity was typically 2% from the measured one, and at worst 35% too low."}, "notes": ["The indices and the reflectance, at normal incidence, hold well below the gap and above the vibrations, and the polarisability is by Clausius and Mossotti's relation. A single permittivity is a mean over directions, and the single index and the reflectance follow from the mean electronic permittivity. The principal indices are listed lowest first, and the birefringence is their spread.", "Tensors have x along a and y in the plane of a and b, and a Born tensor is that of the atom at its site's listed position, with a row for each direction of the field. An element's sites are numbered in the structure's order.", "The structure's stability wasn't tested in HSE06.", "The remaining notes are on the crystal's structure and ground state.", "The gap in r²SCAN+rVV10 is typically 20 to 30% too narrow, by our tests."], "values": {"electronic_permittivity": 3.51, "refractive_index": 1.87, "principal_refractive_indices": [1.861, 1.869, 1.89], "birefringence": 0.029, "reflectance_below_the_gap": 0.092, "electronic_polarisability_Å3_per_formula_unit": 27.4, "electronic_permittivity_tensor": [[3.49, 0, 0], [0, 3.57, 0], [0, 0, 3.46]], "born_charges_e": [{"site": "Rb1", "mean": 1.39, "tensor": [[1.51, 0, 0.01], [0, 1.15, 0], [-0.09, 0, 1.52]]}, {"site": "Rb2", "mean": 1.17, "tensor": [[1.14, -0.21, -0.04], [-0.04, 1.27, -0.07], [-0.13, -0.1, 1.09]]}, {"site": "Nb", "mean": 2.66, "tensor": [[2.53, 0, 0.04], [0, 2.86, 0], [-0.11, 0, 2.6]]}, {"site": "S1", "mean": -1.57, "tensor": [[-2.61, 0, -0.74], [0, -0.88, 0], [-0.58, 0, -1.23]]}, {"site": "S2", "mean": -1.6, "tensor": [[-0.91, 0, 0.11], [0, -0.87, 0], [0.15, 0, -3.01]]}, {"site": "S3", "mean": -1.61, "tensor": [[-1.4, -0.74, -0.29], [-0.98, -2.4, -0.55], [-0.3, -0.65, -1.04]]}]}, "structure": {"cell": {"a": 9.56, "b": 10.964, "c": 9.611}, "sites": [["Rb", "4c", 0.1419, 0.25, 0.0853], ["Rb", "8d", 0.0509, 0.5419, 0.2904], ["Nb", "4c", 0.2181, 0.25, 0.5161], ["S", "4c", -0.0019, 0.25, 0.4225], ["S", "4c", 0.1997, 0.25, 0.752], ["S", "8d", 0.1669, 0.5779, 0.9499]], "relaxed_in": "r²SCAN+rVV10", "starting_structure": "a measured one from the Crystallography Open Database"}, "ground_state": {"method": "r²SCAN+rVV10", "program": "dft", "energy_above_hull_meV_per_atom": 0, "magnetic_order": "none"}, "run_times": {"this_property": ["HSE06 single point (32 atoms, 4 k-points): 34 s on 16 vCPUs (Intel Xeon).", "HSE06 DFPT permittivity and Born charges with their ground state (32 atoms, 4 k-points, further k-points of its own for the field's response): 1.9 min on 32 vCPUs (Intel Xeon).", "Together these used 68 vCPU-minutes."]}}